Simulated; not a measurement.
{"formula": "Y11Ag4In9", "space_group": "Cmmm", "property": "relaxed structure and formation energy", "method": {"name": "r²SCAN", "program": "dft", "known_error": "On alloys and other crystals with few anions or none in our tests, it missed measured formation enthalpies by 0.05 eV per atom and volumes by 1.5% on average. Its competing phases and elements may have used any of our builds. Put on one zero, their energies agreed within 0.13 meV per atom in nine of ten, but about one magnetic run in fifty ended in another state."}, "notes": ["A learned potential took the relaxation's first steps, and DFT finished it. No distortion of lower symmetry was looked for, except any that an order of spins or orbitals brings, so the crystal may be unstable against one.", "The hull is built from a list of measured and predicted phases of these elements, in the same method. Most of those were relaxed by a learned potential and then loosely by DFT, which in a few left the potential's cell as it was.", "In our tests the cohesive energies of 22 transition metals missed by 0.4 eV per atom on average, and a compound carries its elements' errors in proportion.", "The states at the Fermi level are averaged over about 0.1 eV.", "A label such as Y1 counts that element's sites, in the structure's order.", "The formation energy is relative to hcp Y (ferromagnetic in r²SCAN, unlike the real metal; the moments lower that metal by about 40 meV per Y atom), fcc Ag and tetragonal In.", "Our list of phases has no other structure of this formula, so none was compared."], "values": {"formation_energy_eV_per_atom": -0.548, "energy_above_hull_meV_per_atom": 7, "cohesive_energy_eV_per_atom": 3.81, "band_gap_eV": 0.0, "states_at_fermi_level_per_eV_per_atom": 0.59, "unenhanced_sommerfeld_coefficient_mJ_per_K2_per_mol_of_atoms": 1.39, "density_g_per_cm3": 6.68, "volume_Å3_per_atom": 25.31, "magnetic_order": "none", "dimensions_of_bonding": 3, "is_polar": false, "nearest_neighbours_Å": {"Y–Ag": 2.96, "Ag–In": 3.1, "Y–In": 3.23}, "neighbours": {"Y1": "8 In at 3.23 Å and 4 Y (2 at 3.57 and 2 at 3.74 Å) [cuboctahedron]", "Y2 and Y4": "4 Ag at 2.98 to 2.99 Å and 6 In at 3.36 to 3.48 Å", "Y3": "8 In (4 at 3.30 and 4 at 3.42 Å) and 5 Y (2 at 3.51, 1 at 3.57 and 2 at 3.74 Å)", "Y5": "2 Ag at 2.96 Å, 6 In (2 at 3.23, 2 at 3.27 and 2 at 3.34 Å) and 2 Y at 3.40 and 3.51 Å", "Ag": "6 Y (2 at 2.96, 2 at 2.98 and 2 at 2.99 Å) and 3 In (1 at 3.10, 1 at 3.11 and 1 at 3.13 Å)", "In1": "4 Ag at 3.13 Å and 8 Y at 3.48 Å", "In2 and In3": "1 Ag at 3.10 to 3.11 Å, 1 In at 3.12 to 3.22 Å and 8 Y at 3.23 to 3.42 Å"}, "shortest_distances_of_other_pairs_Å": {"Ag–Ag": 3.74}, "lowest_mixture_of_other_formulas": [{"formula": "YAgIn", "space_group": "P-62m", "share_of_atoms": 0.5, "formation_energy_eV_per_atom": -0.513, "structure_is_by_analogy": true}, {"formula": "Y3In2", "space_group": "I4/mcm", "share_of_atoms": 0.417, "formation_energy_eV_per_atom": -0.592, "structure_is_by_analogy": true}, {"formula": "YIn", "space_group": "Cmcm", "share_of_atoms": 0.083, "formation_energy_eV_per_atom": -0.621, "structure_is_by_analogy": true}], "energy_above_that_mixture_meV_per_atom": 7}, "structure": {"cell": {"a": 14.682, "b": 22.111, "c": 3.742}, "sites": [["Y", "2a", 0, 0, 0], ["Y", "4g", 0.3, 0, 0], ["Y", "4i", 0, 0.1615, 0], ["Y", "4i", 0, 0.3672, 0], ["Y", "8p", 0.2384, 0.1734, 0], ["Ag", "8q", 0.1511, 0.4, 0.5], ["In", "2c", 0.5, 0, 0.5], ["In", "8q", 0.1061, 0.2624, 0.5], ["In", "8q", 0.1421, 0.0728, 0.5]], "relaxed_in": "r²SCAN", "before_relaxation": {"source": "a calculated one from the Alexandria database", "space_group": "Cmmm", "cell": {"a": 14.75, "b": 22.248, "c": 3.746}, "sites": [["Y", "2a", 0, 0, 0], ["Y", "4g", 0.2994, 0, 0], ["Y", "4i", 0, 0.1612, 0], ["Y", "4i", 0, 0.3672, 0], ["Y", "8p", 0.2375, 0.1736, 0], ["Ag", "8q", 0.1514, 0.4, 0.5], ["In", "2c", 0.5, 0, 0.5], ["In", "8q", 0.1062, 0.2622, 0.5], ["In", "8q", 0.1413, 0.0731, 0.5]]}}, "notes_on_the_results": {"notes": ["The YIn in the mixture lies 17 meV per atom below a measured form, which is in space group Pm-3m (COD 1539397).", "The relaxed crystal is itself among the listed phases, one from Alexandria.", "No lower state came from starting with parallel or opposed spins. The first, coarse run had moments, which died in the relaxation."]}, "run_times": {"relaxation_and_ground_state": ["The learned potential PET-MAD, first guess at the structure, which DFT may not use (24 atoms): 26 s on 4 vCPUs (AMD EPYC).", "r²SCAN single point, 2 runs (24 atoms): 25 s (56 k-points, light settings) and 31 s (18 k-points, spin-polarised) on 4 vCPUs (AMD EPYC).", "r²SCAN single point, 12 runs: from 10 s (24 atoms, 80 k-points, light settings) to 4.0 min (48 atoms, 45 k-points, spin-polarised, light settings) on 16 vCPUs, summing to 12 min.", "r²SCAN relaxation, 2 runs (24 atoms, 64 k-points, spin-polarised, 5 steps): 75 to 81 s each on 16 vCPUs (AMD EPYC).", "r²SCAN single point with band energies (24 atoms, 99 k-points, bands at 94 k-points): 47 s on 16 vCPUs (AMD EPYC).", "Together these used 4.1 vCPU-hours."]}}